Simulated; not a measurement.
{"fragment": "RuO2", "formula": "RuO2", "covered_by": "O*, 22 in the cell, or 20.5 a nm²", "face": "RuAl(100)", "about": "Part of a network of reactions for the thermal atomic layer deposition of RuAl on itself. The slab was cut from the crystal at rev-vdW-DF2's lattice (a = 2.993 Å), and is 8.8 Å thick, with its lowest 57% of atoms held and Al outermost. In rev-vdW-DF2 it had the lowest surface energy of 8 endings of 5 low-index faces that aren't polar, each in its smallest cell, at chemical potentials midway between those of the film's equilibria with its two neighbouring solids. In rev-vdW-DF2's tests of this slab with Cl, CO and an adatom, a finer k-mesh than the energies' moved an energy of adsorption by up to 0.02 eV (0.9%), a wider cell (where the site was the same) by 0.02 eV (0.9%), and more held layers by 0.02 eV (1.2%), where the percentages are of those energies' mean size.", "method": "Plane-wave PAW DFT in our DFT code. rev-vdW-DF2 made the structures and vibrations, from starts that learned potentials proposed, and r²SCAN+rVV10, optB88-vdW and RPBE are single points on those structures. optB88-vdW is close kin to rev-vdW-DF2, so their agreement shows little. RPBE has no dispersion, so it binds large fragments too weakly, to the slab and to each other. A star marks what is adsorbed. Energies are electronic, with no zero-point energy unless they say so. PET-MAD ran with D3 dispersion. The slab is Al48Ru36, with its lowest 48 atoms held, in a cell of 1.07 nm² by 25 Å, with a dipole correction. Its k-mesh is 2×2 shifted for structures and 3×3 for energies, which are extrapolated from a Gaussian smearing of 0.2 eV. Each energy had a search for lower electronic states. rev-vdW-DF2's also tested for a magnet, and the other methods have spin only where it found one. In a bond or a structure the slab's atoms are marked (s) and the layer's (l), and z is from the slab's highest atom under the layer alone. Atoms count as bonded within 1.22 times the sum of their covalent radii plus 0.1 Å, and hollows of different stacking aren't told apart. Wavenumbers are with the slab held still, so by the reduced mass the stretch of a bond to one of its atoms is too low, by up to about half where that atom is much the lighter. The layer is held still too, so the stretch of a heavy atom's bond to one of its light atoms can be several times too low. The layer's copies are spectators, and whatever the equation names is added to them. Every structure has that same count, which stay whole on the slab but are arranged anew, and its energy is taken against the layer alone, as its own search arranged it, which needn't be the lowest way. What is added can squeeze the spectators into the rest of a small cell, which can cost more than on a wide face at this coverage. Only a metal atom that is added, bare or in a complex, may bond to spectators, and not if one of its ligands is their like. Any other bond to one counts as another species, and so as another step. Whether such a layer would form, or last at a process's temperature, isn't tested here.", "the_layer_alone_in_rev-vdW-DF2": {"copies_by_their_bonds": {"O to 2 Al and 2 Ru": 10, "O to 2 Al": 8, "O to 3 Al": 3, "O to 3 Al and 1 Ru": 1}, "copies_under_a_slab_atom": 10, "it_rebuilds_the_face": "It moves atoms of the slab by up to about 1.5 Å."}, "known_errors": ["Against 9 binding energies of H, O and small molecules on Ru, Rh and Ir, derived from measurements, the mean absolute error was 0.33 eV (29% of the mean size) in rev-vdW-DF2, 0.49 (43%) in r²SCAN+rVV10, 0.33 (29%) in optB88-vdW and 0.29 (25%) in RPBE. In rev-vdW-DF2, all of them were too strong. RPBE's error is mostly that of NH₃ and two alkanes, which it binds too weakly or not at all. In rev-vdW-DF2, 7 differences between them of over 0.2 eV (0.61 on average) were 25% off, and 100% had the right sign. So rev-vdW-DF2 missed our pass mark (0.2 eV and 25%, with differences under 50% off and 85% right in sign). Trends between faces are barely tested. No measured case had a halogen, a precursor or a large ligand, or was on Mo or a compound.", "In all 26 whole reactions that were checked against tabulated enthalpies (of metal halides, carbonyls and RuO₄), all four methods put the way from the gaseous precursor to the film too far uphill, by a mean 1.6 to 1.9 eV a molecule (47% to 57% of the mean size). Their spread doesn't show this error, and how it's shared among the steps is unknown.", "That check is of clean faces. Among spectators only two values were checked, water's binding among O on Ru and CO's barrier to burning among O on Rh (with 0.44 of a layer, against the measured 0.5), and the mean absolute error was 0.18 eV (20% of the mean size) in rev-vdW-DF2, 0.33 (37%) in r²SCAN+rVV10, 0.18 (21%) in optB88-vdW and 0.27 (30%) in RPBE. These are too few for a pass.", "A lower arrangement may exist. A fragment that is no step's reactant has seldom had such a start.", "Of 161 random states and tops on covered faces, a search twice as long from another seed found one lower by over 0.1 eV for 29 (18%), by 1.12 eV at most, and only a higher one for 25. It found one for 1 of the 2 that had none.", "In 14 random cases with no spin in the narrower cells, VASP's r²SCAN+rVV10 gave the saddles' heights over their two ends within 0.008 eV of this program's on average (1.0% of their mean size), and 0.04 eV at worst."], "search": "The learned potential PET-MAD relaxed 56 starts, and then 32 changes to the lowest. Some were set aside, as it bonded to a spectator (24 starts); two spectators came within bonding distance (18 starts); one of the slab's atoms left its site (13 starts). Another learned potential relaxed the lowest again. DFT relaxed 3 of the proposed structures.", "reaction": "RuO2(g) → RuO2*", "its_energy_eV": {"covered": {"rev-vdW-DF2": -1.91, "r²SCAN+rVV10": -2.57, "optB88-vdW": -1.98, "RPBE": -0.36, "range": "2.21 eV, 130% of their mean size (0.66 eV without RPBE)", "signs": "agree"}, "clean": {"rev-vdW-DF2": -6.31, "r²SCAN+rVV10": -6.8, "optB88-vdW": -6.43, "RPBE": -5.4}}, "rise_from_the_clean_face_eV": {"rev-vdW-DF2": 4.4, "r²SCAN+rVV10": 4.23, "optB88-vdW": 4.45, "RPBE": 5.04, "range": "0.81 eV, 18% of their mean size (0.22 eV without RPBE)", "signs": "agree"}, "in_rev-vdW-DF2": {"bonded": "Ru to 3 Al; O to 2 Al", "bonded_on_the_clean_face": "Ru to 4 Al and 1 Ru; O to 1 Al (×2)", "bonds_to_the_slab_Å": {"Ru1–Al(s)": [2.5, 2.52, 3.02], "O2–Al(s)": [1.86, 1.9]}, "own_bonds_Å": {"Ru1–O2": 1.94, "Ru1–O3": 1.66}, "bader_charge_e": -1.78, "bader_charges_e": {"Ru1": 0.15, "O2": -1.39, "O3": -0.54}, "work_function_eV": {"the_layer_alone": 6.69, "with_it": 6.37}, "moment_of_the_cell_μB": 0.5, "wavenumbers_cm-1": "86 95 127 155 182 413 424 597 981", "to_the_nearest_spectators_Å": ["O2–O(l) 2.45", "O2–O(l) 2.99", "Ru1–O(l) 3.12"], "structure_Å": "Ru1 0.00 0.00 1.56; O2 -1.63 0.53 0.66; O3 0.77 -0.51 2.94; Al(s) -1.07 1.96 -0.46; Al(s) 1.79 0.92 0.04; Al(s) 0.44 -1.93 0.04; Al(s) -2.44 -0.54 -0.64; O(l) -1.76 0.81 -1.78; O(l) -4.02 0.46 -1.13; O(l) 0.54 1.28 -1.24"}, "doubts": ["Some of these results are doubtful; see the notes after them."], "notes_on_the_results": {"doubts": ["RuO2*, with the layer, moves an atom of the slab by about 1.56 Å, so it doesn't simply lie on the face as that was cut.", "In rev-vdW-DF2 2 of 3 starts of RuO2* didn't stay as they were. The lowest of those moved an atom of the surface by 2.2 Å, 0.86 eV below the given state, which may be short-lived."]}, "run_times": ["a search for a fragment's layers with the learned potential PET-MAD (109 atoms): 3,048 s on 16 vCPUs (AMD EPYC).", "anneals by molecular dynamics, and relaxations with a learned potential, and not DFT (106 atoms): 99 s on one shared H100.", "relaxations with a learned potential, and not DFT, 2 runs (106 to 109 atoms): 2 to 3 s each on one shared H100.", "rev-vdW-DF2 relaxation of a slab in our DFT code, 8 runs (106 to 109 atoms): 50 to 458 s each on 16 vCPUs (AMD EPYC, Intel Xeon).", "rev-vdW-DF2 single point on a slab in our DFT code, with a search for lower electronic states, 2 runs (106 atoms): 62 to 265 s each on 16 vCPUs (AMD EPYC, Intel Xeon).", "a search for a fragment's poses with the learned potential PET-MAD (87 atoms): 348 s on 16 vCPUs (AMD EPYC).", "a search for a fragment's poses among spectators with the learned potential PET-MAD (109 atoms): 688 s on 16 vCPUs (Intel Xeon).", "a search for spectators' places around a held fragment with the learned potential PET-MAD (109 atoms): 703 s on 16 vCPUs (Intel Xeon).", "r²SCAN+rVV10 single point on a slab in our DFT code, with a search for lower electronic states (106 atoms): 94 s on 16 vCPUs (AMD EPYC).", "optB88-vdW single point on a slab in our DFT code, with a search for lower electronic states (106 atoms): 42 s on 16 vCPUs (AMD EPYC).", "RPBE single point on a slab in our DFT code, with a search for lower electronic states (106 atoms): 39 s on 16 vCPUs (AMD EPYC).", "rev-vdW-DF2 single point on a slab in our DFT code, with a search for lower electronic states (109 atoms): 327 s on 32 vCPUs (AMD EPYC).", "rev-vdW-DF2 force constants of an adsorbate by finite differences in our DFT code (109 atoms): 564 s on 16 vCPUs (AMD EPYC).", "r²SCAN+rVV10 single point on a slab in our DFT code, with a search for lower electronic states (109 atoms): 987 s on 32 vCPUs (Intel Xeon).", "optB88-vdW single point on a slab in our DFT code, with a search for lower electronic states (109 atoms): 287 s on 32 vCPUs (Intel Xeon).", "RPBE single point on a slab in our DFT code, with a search for lower electronic states (109 atoms): 316 s on 32 vCPUs (Intel Xeon)."]}